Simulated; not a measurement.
{"formula": "Mn3CuAl4", "space_group": "Pmmm", "property": "relaxed structure and formation energy", "method": {"name": "r²SCAN", "program": "dft", "known_error": "On magnetic metals in our tests, it missed measured formation enthalpies by 0.08 eV per atom and volumes by 2% on average. Its competing phases and elements may have used any of our builds. Put on one zero, their energies agreed within 0.13 meV per atom in nine of ten, but about one magnetic run in fifty ended in another state."}, "notes": ["A learned potential took the relaxation's first steps, and DFT finished it. No distortion of lower symmetry was looked for, except any that an order of spins or orbitals brings, so the crystal may be unstable against one.", "The hull is built from a list of measured and predicted phases of these elements, in the same method. Most of those were relaxed by a learned potential and then loosely by DFT, which in a few left the potential's cell as it was.", "In our tests the cohesive energies of 22 transition metals missed by 0.4 eV per atom on average, and a compound carries its elements' errors in proportion.", "The states at the Fermi level are averaged over about 0.1 eV.", "A label such as Mn1 counts that element's sites, in the structure's order.", "The formation energy is relative to antiferromagnetic δ-Mn (lower in r²SCAN than its usual form), fcc Cu and fcc Al.", "r²SCAN can give a metal moments that are too large, or that the real one lacks, and can choose the wrong order.", "r²SCAN's large moments on Mn made several metals' volumes over 5% too large in our tests."], "caution": "Some of these results are doubtful; see the notes after them.", "structure": {"cell": {"a": 3.441, "b": 3.936, "c": 7.979}, "sites": [["Mn", "1a", 0, 0, 0], ["Mn", "2r", 0, 0.5, 0.2519], ["Cu", "1c", 0, 0, 0.5], ["Al", "1f", 0.5, 0.5, 0], ["Al", "1h", 0.5, 0.5, 0.5], ["Al", "2s", 0.5, 0, 0.2473]], "relaxed_in": "r²SCAN", "before_relaxation": {"source": "a calculated one from the Alexandria database", "space_group": "Pmmm", "cell": {"a": 2.862, "b": 4.25, "c": 8.564}, "sites": [["Mn", "1a", 0, 0, 0], ["Mn", "2r", 0, 0.5, 0.2472], ["Cu", "1c", 0, 0, 0.5], ["Al", "1f", 0.5, 0.5, 0], ["Al", "1h", 0.5, 0.5, 0.5], ["Al", "2s", 0.5, 0, 0.2497]]}}, "values": {"formation_energy_eV_per_atom": -0.287, "energy_above_hull_meV_per_atom": 17, "cohesive_energy_eV_per_atom": 3.78, "band_gap_eV": 0.0, "states_at_fermi_level_per_eV_per_atom": 0.34, "unenhanced_sommerfeld_coefficient_mJ_per_K2_per_mol_of_atoms": 0.8, "density_g_per_cm3": 5.17, "volume_Å3_per_atom": 13.51, "magnetic_order": "antiferromagnetic", "kind_of_order_is_decided_in_this_method": true, "net_moment_μB_per_formula_unit": 0.0, "dimensions_of_bonding": 3, "is_polar": false, "nearest_neighbours_Å": {"Cu–Al": 2.61, "Mn–Al": 2.61}, "neighbours": {"Mn1": "8 Al (4 at 2.61 and 4 at 2.62 Å) and 4 Mn at 2.81 Å [cuboctahedron]", "Mn2": "8 Al (4 at 2.61, 2 at 2.62 and 2 at 2.65 Å), 2 Cu at 2.79 Å and 2 Mn at 2.81 Å [cuboctahedron]", "Cu": "8 Al (4 at 2.61 and 4 at 2.65 Å) and 4 Mn at 2.79 Å [cuboctahedron]", "Al1": "8 Mn (4 at 2.61 and 4 at 2.65 Å) and 4 Al at 2.79 Å [cuboctahedron]", "Al2": "4 Cu at 2.61 Å, 4 Mn at 2.62 Å and 4 Al at 2.82 Å [cuboctahedron]", "Al3": "6 Mn (4 at 2.61 and 2 at 2.62 Å), 2 Cu at 2.65 Å and 4 Al (2 at 2.79 and 2 at 2.82 Å) [cuboctahedron]"}, "shortest_distances_of_other_pairs_Å": {"Cu–Cu": 3.44}, "lowest_mixture_of_other_formulas": [{"formula": "MnAl", "space_group": "P4/mmm", "share_of_atoms": 0.5, "formation_energy_eV_per_atom": -0.324, "structure_is_from": "the Materials Project"}, {"formula": "MnCuAl2", "space_group": "P4/mmm", "share_of_atoms": 0.5, "formation_energy_eV_per_atom": -0.283, "structure_is_from": "the Materials Project"}], "energy_above_that_mixture_meV_per_atom": 17}, "notes_on_the_results": {"notes": ["The crystal's relaxation moved far from the starting structure.", "Another structure of this formula, one built by analogy with a form of Mn₃CoAl₄, in space group P4/mmm, lies 15 meV per atom below the crystal. That structure has a formation energy of −0.302 eV per atom and 13.6 Å³ per atom, and is listed with 8 atoms in its primitive cell. On its own mesh of k-points, that structure's gap is zero in r²SCAN."]}, "run_times": {"relaxation_and_ground_state": ["The learned potential PET-OMat, first guess at the structure, which DFT may not use (8 atoms): 19 s on 4 vCPUs (Intel Xeon).", "r²SCAN single point, 3 runs (8 atoms, spin-polarised): from 8 s (80 k-points) to 32 s (896 k-points) on 4 vCPUs, summing to 56 s.", "r²SCAN relaxation, 3 runs (8 atoms, spin-polarised): from 28 s (336 k-points, 4 steps) to 58 s (378 k-points, 12 steps) on 4 vCPUs (Intel Xeon), summing to 2.2 min.", "r²SCAN relaxation (8 atoms, 800 k-points, spin-polarised, 5 steps): 16 s on 16 vCPUs (Intel Xeon).", "r²SCAN single point, 11 runs (spin-polarised, light settings): from 11 s (8 atoms, 294 k-points) to 20 s (16 atoms, 144 k-points) on 4 vCPUs (AMD EPYC), summing to 2.6 min.", "r²SCAN single point, 18 runs (16 atoms, spin-polarised): from 8 s (160 k-points, light settings) to 22 s (448 k-points) on 16 vCPUs (AMD EPYC), summing to 3.4 min.", "r²SCAN relaxation, 3 runs (16 atoms, spin-polarised, 6 steps): from 19 s (180 k-points) to 22 s (168 k-points) on 16 vCPUs (AMD EPYC), summing to 62 s.", "r²SCAN single point with band energies (16 atoms, 448 k-points, bands at 198 k-points, spin-polarised): 22 s on 16 vCPUs (AMD EPYC).", "Together these used 1.7 vCPU-hours."]}}